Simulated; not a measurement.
{"material": "amorphous Mg₀.₉Hf₀.₁O₀.₈N₀.₂ on 4H-SiC", "family": "amorphous insulators on GaN and silicon carbide", "design": {"channel": "4H-SiC", "host": "Mg", "guest": "Hf", "share": 0.1, "nitrogen": 0.2}, "what": "one cell of amorphous Mg₀.₉Hf₀.₁O₀.₈N₀.₂", "formula": "Hf6Mg54N12O48", "method": "Quenched from the melt with the learned potential PET-MAD, which also gave the vibrations, and relaxed with its cell in r²SCAN (our DFT code). The gap with vibrations is from one snapshot, so its difference from the gap at rest is noisy. A gap is at Γ. It passes over one filled level for every 20 anions, and up to as many empty ones that are spread over fewer than ten atoms. The optical permittivity is from r²SCAN in VASP.", "check_against_measurements": {"summary": "Barriers for holes were compared with 18 photoemission values from three groups, mostly of simple oxides on GaN. A change of insulator within one group's values was 0.63 eV off, against 1.03 eV for predicting no change, but among the metal oxides alone it was hardly better than predicting no change. Barriers for electrons failed the same check (1.6 eV off, no better than no change), and oxynitrides, the interface's own dipole and the other properties are unchecked.", "properties": {"barrier for holes": {"bar": "missed, with an error in a change of 0.63 eV, where 0.5 was allowed and predicting no change gives 1.03", "least_change_taken_as_resolved": "0.65 eV"}}, "failed": {"barrier for electrons": "an error in a change of 1.63 eV, against a bar of 0.50 and 1.60 for predicting no change"}}, "known_limit": "Against 12 measured cases on GaN and SiC, ten of this method's conduction edges were within about 0.8 eV, as often high as low. MgO's was about 3 eV too low, and that of an oxide of Al and Ti 1.5 eV too high. So a change in the barrier for electrons between insulators was no better than predicting none.", "caveats": ["By our own rule, a cell is partly crystallised if its cations' strongest Bragg peak is over half a perfect crystal's. Glassy ones have 0.15 to 0.4 of it, and some lie between.", "The hybrid's gaps of these glasses can miss those of real films by about 2 eV either way. Silica's is 9.9 eV against a measured 8.9 (Afanas'ev and Stesmans, 2000), and MgO's barriers on GaN are 2.3 eV for holes and 0.1 for electrons, against a measured 1.2 and 2.8 (Supardan and colleagues, 2019)."], "quench_ps": 14.1, "partly_crystallised": false, "density_g_cm3": 3.727, "optical_permittivity_zz": 3.401, "gap_ev": {"r2scan": 2.774, "hse06": 3.518, "dielectric_dependent_pbe0": 4.591, "dielectric_dependent_pbe0_with_vibrations": 4.514}, "cations": {"Hf": {"anions_around": 4.833, "median_bond_angstrom": 2.069}, "Mg": {"anions_around": 4.37, "median_bond_angstrom": 2.028}}, "largest_force_left_ev_angstrom": 0.052, "structure_from_learned_potential": {"lattice_angstrom": [[11.403, 0.0, 0.0], [0.0, 11.403, 0.0], [0.0, 0.0, 11.403]], "sites_fractional": [["O", 0.3994, 0.9779, 0.3855], ["O", 0.1641, 0.3755, 0.7643], ["Mg", 0.8694, 0.3386, 0.4003], ["N", 0.7571, 0.4442, 0.1028], ["O", 0.9923, 0.7078, 0.7641], ["Mg", 0.7822, 0.5783, 0.2486], ["Mg", 0.3038, 0.3102, 0.8517], ["O", 0.7835, 0.9952, 0.2068], ["Mg", 0.4055, 0.1256, 0.0189], ["Mg", 0.1033, 0.2073, 0.0136], ["O", 0.8839, 0.9461, 0.9022], ["O", 0.7715, 0.1717, 0.0221], ["Mg", 0.7992, 0.8116, 0.9768], ["O", 0.8585, 0.4315, 0.794], ["Mg", 0.1033, 0.3939, 0.5686], ["Mg", 0.1976, 0.0306, 0.1844], ["Hf", 0.6699, 0.7783, 0.6088], ["O", 0.0735, 0.3338, 0.1249], ["Mg", 0.5993, 0.1872, 0.8203], ["Mg", 0.865, 0.9011, 0.4982], ["Mg", 0.1228, 0.6833, 0.8802], ["Mg", 0.2663, 0.5082, 0.7181], ["Mg", 0.6759, 0.0246, 0.0718], ["Mg", 0.0622, 0.5034, 0.34], ["Mg", 0.6758, 0.5802, 0.0201], ["O", 0.0501, 0.5387, 0.9485], ["O", 0.7858, 0.6525, 0.9177], ["N", 0.0723, 0.5768, 0.5085], ["Mg", 0.0232, 0.7412, 0.2168], ["O", 0.0026, 0.2584, 0.6249], ["Mg", 0.8661, 0.1155, 0.8858], ["O", 0.8366, 0.2421, 0.2571], ["O", 0.1189, 0.0372, 0.45], ["Mg", 0.9507, 0.879, 0.7474], ["O", 0.6407, 0.8753, 0.9922], ["Mg", 0.2744, 0.1004, 0.4129], ["Mg", 0.4755, 0.1545, 0.2638], ["O", 0.3085, 0.9412, 0.7085], ["N", 0.2468, 0.4774, 0.2617], ["O", 0.7892, 0.896, 0.662], ["Mg", 0.0185, 0.408, 0.8505], ["Mg", 0.6154, 0.2408, 0.5125], ["Mg", 0.3509, 0.601, 0.1705], ["Mg", 0.5417, 0.7549, 0.0998], ["O", 0.8726, 0.5062, 0.3748], ["Mg", 0.6744, 0.4857, 0.506], ["O", 0.4297, 0.2614, 0.7378], ["O", 0.6053, 0.1391, 0.3725], ["O", 0.2444, 0.6747, 0.741], ["O", 0.8502, 0.0732, 0.4869], ["Mg", 0.006, 0.1561, 0.4893], ["O", 0.7015, 0.7114, 0.1662], ["Mg", 0.1369, 0.5058, 0.0969], ["Mg", 0.3551, 0.3367, 0.1831], ["Mg", 0.7687, 0.8347, 0.2733], ["O", 0.3979, 0.6815, 0.4552], ["O", 0.3963, 0.4812, 0.8307], ["O", 0.1462, 0.85, 0.9349], ["Mg", 0.1559, 0.2975, 0.2744], ["N", 0.1815, 0.845, 0.2488], ["Mg", 0.0806, 0.8684, 0.4106], ["Hf", 0.4199, 0.0898, 0.6816], ["O", 0.215, 0.162, 0.8813], ["Mg", 0.5264, 0.4111, 0.7383], ["O", 0.2447, 0.6419, 0.0391], ["O", 0.4124, 0.7951, 0.9662], ["O", 0.0125, 0.8536, 0.578], ["N", 0.9183, 0.7798, 0.3636], ["O", 0.9388, 0.7774, 0.0753], ["O", 0.0857, 0.0168, 0.7543], ["Mg", 0.3584, 0.7697, 0.6371], ["O", 0.612, 0.3518, 0.8769], ["N", 0.2877, 0.18, 0.255], ["O", 0.5375, 0.3901, 0.5673], ["Mg", 0.8909, 0.1175, 0.145], ["Mg", 0.3806, 0.6281, 0.9257], ["Mg", 0.0898, 0.1974, 0.7594], ["O", 0.7647, 0.1747, 0.7614], ["Hf", 0.9078, 0.6401, 0.482], ["O", 0.2736, 0.4408, 0.5607], ["O", 0.9832, 0.2418, 0.8943], ["N", 0.5746, 0.0875, 0.607], ["O", 0.5219, 0.3251, 0.2172], ["Mg", 0.8444, 0.3067, 0.6764], ["Mg", 0.9191, 0.6107, 0.0275], ["Hf", 0.3247, 0.8239, 0.36], ["O", 0.2892, 0.9961, 0.041], ["Mg", 0.9131, 0.3822, 0.161], ["Hf", 0.5194, 0.8818, 0.8632], ["Mg", 0.1582, 0.9604, 0.6049], ["Mg", 0.7652, 0.1026, 0.3417], ["O", 0.4335, 0.7492, 0.2341], ["O", 0.0457, 0.0662, 0.0983], ["N", 0.4707, 0.0536, 0.8581], ["Mg", 0.5786, 0.4786, 0.2084], ["Mg", 0.8504, 0.6031, 0.7656], ["Mg", 0.5527, 0.6993, 0.3656], ["N", 0.5247, 0.7871, 0.7124], ["Mg", 0.7759, 0.3518, 0.9292], ["N", 0.7651, 0.6242, 0.5997], ["N", 0.6559, 0.837, 0.4373], ["Mg", 0.3799, 0.3178, 0.5741], ["Mg", 0.7475, 0.0612, 0.636], ["O", 0.3621, 0.3007, 0.0135], ["Hf", 0.2323, 0.9868, 0.8652], ["Mg", 0.0102, 0.9173, 0.0154], ["O", 0.3072, 0.164, 0.5638], ["O", 0.2288, 0.8215, 0.5147], ["Mg", 0.4847, 0.4123, 0.976], ["Mg", 0.1091, 0.7094, 0.6283], ["O", 0.6345, 0.5511, 0.3494], ["O", 0.5467, 0.1168, 0.1153], ["Mg", 0.5587, 0.9907, 0.4517], ["Mg", 0.6702, 0.2609, 0.1455], ["Mg", 0.2646, 0.8183, 0.0694], ["O", 0.9924, 0.5644, 0.1876], ["O", 0.0435, 0.3239, 0.4001], ["Mg", 0.2893, 0.5454, 0.4315], ["O", 0.7617, 0.33, 0.5262], ["N", 0.5015, 0.5675, 0.0649]]}, "structure_after_r2scan": {"lattice_angstrom": [[11.524, -0.298, 0.11], [-0.298, 11.244, -0.018], [0.11, -0.018, 11.423]], "sites_fractional": [["O", 0.4001, 0.9842, 0.3808], ["O", 0.1682, 0.374, 0.7715], ["Mg", 0.87, 0.3377, 0.4042], ["N", 0.7561, 0.4477, 0.1048], ["O", 0.9958, 0.7033, 0.7615], ["Mg", 0.7895, 0.5882, 0.2545], ["Mg", 0.3065, 0.3097, 0.8525], ["O", 0.7818, 0.9968, 0.2056], ["Mg", 0.4094, 0.1259, 0.0205], ["Mg", 0.1029, 0.2062, 0.0118], ["O", 0.8846, 0.9429, 0.9024], ["O", 0.7731, 0.1766, 0.0248], ["Mg", 0.7957, 0.8112, 0.9904], ["O", 0.8626, 0.4284, 0.7983], ["Mg", 0.1033, 0.3952, 0.5667], ["Mg", 0.1945, 0.0299, 0.1813], ["Hf", 0.6696, 0.7787, 0.6096], ["O", 0.0663, 0.3304, 0.1253], ["Mg", 0.5988, 0.1868, 0.8134], ["Mg", 0.8664, 0.9034, 0.4943], ["Mg", 0.1231, 0.6792, 0.8747], ["Mg", 0.273, 0.5065, 0.7185], ["Mg", 0.674, 0.0291, 0.0768], ["Mg", 0.0606, 0.5033, 0.3399], ["Mg", 0.6774, 0.5828, 0.0241], ["O", 0.0476, 0.5366, 0.9519], ["O", 0.7865, 0.6537, 0.9166], ["N", 0.0757, 0.5759, 0.5051], ["Mg", 0.0219, 0.7414, 0.2139], ["O", 0.0039, 0.2561, 0.6289], ["Mg", 0.8607, 0.1124, 0.886], ["O", 0.8345, 0.247, 0.2577], ["O", 0.1123, 0.0356, 0.4519], ["Mg", 0.9488, 0.8739, 0.7462], ["O", 0.6406, 0.881, 0.9896], ["Mg", 0.2691, 0.0995, 0.41], ["Mg", 0.471, 0.1507, 0.268], ["O", 0.3073, 0.9373, 0.704], ["N", 0.2429, 0.4771, 0.2625], ["O", 0.7909, 0.9, 0.6601], ["Mg", 0.02, 0.4037, 0.8515], ["Mg", 0.6146, 0.2431, 0.511], ["Mg", 0.3512, 0.5991, 0.1706], ["Mg", 0.5433, 0.7562, 0.1008], ["O", 0.8673, 0.5085, 0.3842], ["Mg", 0.6843, 0.4881, 0.5013], ["O", 0.4278, 0.2627, 0.734], ["O", 0.6068, 0.1419, 0.3696], ["O", 0.244, 0.672, 0.7371], ["O", 0.8499, 0.0759, 0.4819], ["Mg", 0.0067, 0.1581, 0.4884], ["O", 0.7053, 0.7171, 0.1579], ["Mg", 0.1343, 0.5056, 0.0968], ["Mg", 0.3569, 0.3362, 0.1847], ["Mg", 0.7671, 0.8365, 0.2747], ["O", 0.3929, 0.687, 0.4616], ["O", 0.4021, 0.4831, 0.8286], ["O", 0.1474, 0.8453, 0.9344], ["Mg", 0.1528, 0.2978, 0.2711], ["N", 0.1839, 0.8422, 0.2486], ["Mg", 0.0813, 0.8645, 0.408], ["Hf", 0.4193, 0.0893, 0.6785], ["O", 0.2135, 0.1592, 0.8808], ["Mg", 0.5299, 0.4141, 0.7343], ["O", 0.2486, 0.6373, 0.0401], ["O", 0.4141, 0.7962, 0.968], ["O", 0.0039, 0.8353, 0.5697], ["N", 0.9132, 0.7758, 0.358], ["O", 0.94, 0.7752, 0.0756], ["O", 0.0888, 0.0078, 0.7513], ["Mg", 0.3598, 0.7708, 0.6346], ["O", 0.6126, 0.3533, 0.8716], ["N", 0.2827, 0.18, 0.2545], ["O", 0.5406, 0.3926, 0.5628], ["Mg", 0.8935, 0.1239, 0.1432], ["Mg", 0.385, 0.6258, 0.9297], ["Mg", 0.0913, 0.1927, 0.76], ["O", 0.7634, 0.1705, 0.7638], ["Hf", 0.9153, 0.6482, 0.4897], ["O", 0.2739, 0.4381, 0.5608], ["O", 0.9867, 0.2336, 0.8937], ["N", 0.5754, 0.0885, 0.6076], ["O", 0.5202, 0.3265, 0.2248], ["Mg", 0.8471, 0.3052, 0.6791], ["Mg", 0.9166, 0.6081, 0.0241], ["Hf", 0.3237, 0.8248, 0.3577], ["O", 0.2873, 0.9962, 0.0397], ["Mg", 0.9099, 0.3872, 0.1606], ["Hf", 0.5214, 0.885, 0.8631], ["Mg", 0.1605, 0.9615, 0.6023], ["Mg", 0.7632, 0.1031, 0.3406], ["O", 0.4365, 0.7487, 0.2387], ["O", 0.0449, 0.0633, 0.1005], ["N", 0.4628, 0.0533, 0.8564], ["Mg", 0.58, 0.4837, 0.2109], ["Mg", 0.8492, 0.6004, 0.7667], ["Mg", 0.5469, 0.7007, 0.3732], ["N", 0.5243, 0.7884, 0.7129], ["Mg", 0.7709, 0.3522, 0.9333], ["N", 0.7663, 0.6284, 0.6024], ["N", 0.6557, 0.8411, 0.4399], ["Mg", 0.3803, 0.3191, 0.5698], ["Mg", 0.7467, 0.0636, 0.631], ["O", 0.3652, 0.2992, 0.0139], ["Hf", 0.2364, 0.9856, 0.8636], ["Mg", 0.0111, 0.9165, 0.0085], ["O", 0.309, 0.1576, 0.5613], ["O", 0.2257, 0.8245, 0.5115], ["Mg", 0.4886, 0.4136, 0.9729], ["Mg", 0.1148, 0.7072, 0.6272], ["O", 0.6366, 0.5607, 0.3503], ["O", 0.5455, 0.1171, 0.1184], ["Mg", 0.5574, 0.9915, 0.452], ["Mg", 0.67, 0.2646, 0.1567], ["Mg", 0.263, 0.8165, 0.0669], ["O", 0.9906, 0.5613, 0.1901], ["O", 0.0413, 0.3222, 0.4006], ["Mg", 0.2799, 0.5477, 0.4339], ["O", 0.7636, 0.3285, 0.5329], ["N", 0.5025, 0.568, 0.0661]]}, "run_times": ["r²SCAN and HSE06 on the channel's crystal in our DFT code (8 atoms): 8 s on 16 vCPUs (Intel Xeon).", "melt, quench and vibrations of the glass with PET-MAD, 6 runs (120 atoms): 2,553 to 2,825 s each on 4 vCPUs (AMD EPYC).", "r²SCAN relaxation of the glass in our DFT code, 6 runs (120 atoms): 159 to 443 s each on 16 vCPUs (AMD EPYC, Intel Xeon).", "levels of the glass in our DFT code, once with HSE06 and twice with dielectric-dependent PBE0, 6 runs (120 atoms): 344 to 955 s each on 16 vCPUs (AMD EPYC, Intel Xeon).", "melt and quench of the insulator on the channel with PET-MAD, 10 runs (299 atoms): 1,474 to 18,389 s each on 16 vCPUs (AMD EPYC).", "r²SCAN relaxation of the stack in our DFT code, 10 runs (395 atoms): 180 to 540 s each on 16 vCPUs (AMD EPYC, Intel Xeon)."]}